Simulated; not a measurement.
{"formula": "SrLaAgSe3", "space_group": "P2_1/m", "property": "effective masses", "method": {"name": "r²SCAN+rVV10 without spin–orbit coupling or phonons, as the bare bands' conductivity masses, averaged over each edge's carriers at 300 K", "program": "The DFT code and BoltzTraP2 26.3.1", "known_error": "In our tests against HSE06 with spin–orbit coupling, r²SCAN's mean masses were 8% off for the electrons of 12 semiconductors and 13% off for the holes of nine, which were mostly too light."}, "notes": ["A carrier's mass is the harmonic mean over directions.", "The distance to the next band is the least at one k-point, among the states within 0.1 eV of the edge.", "Coordinates of k are in the reciprocal axes of the conventional cell.", "The remaining notes are on the crystal's structure and ground state.", "r²SCAN+rVV10 puts Cu's and Ag's filled d levels too high, so such a compound's gap is typically 0.6 to 1.1 eV too narrow, and can close."], "caution": "Some of these results are doubtful; see the notes after them.", "values": {"electron_mass_mₑ": 0.54, "electron_masses_by_direction_mₑ": {"along b": 0.34, "along a": 0.39, "normal to the ab plane": 16}, "electron_density_of_states_mass_mₑ": 1.1, "effective_density_of_conduction_states_at_300_K_per_cm3": 3.1e+19, "conduction_bottom_at": "Γ", "distance_to_the_next_conduction_band_eV": 0.17, "hole_mass_mₑ": 0.7, "hole_masses_by_direction_mₑ": {"along b": 0.29, "along a": 1.6, "normal to the ab plane": 4.7}, "hole_density_of_states_mass_mₑ": 1.1, "effective_density_of_valence_states_at_300_K_per_cm3": 2.7e+19, "valence_top_at": "Γ", "distance_to_the_next_valence_band_eV": 0.24}, "structure": {"cell": {"a": 7.897, "b": 4.274, "c": 10.053, "beta": 103}, "sites": [["Ag", "2e", 0.0842, 0.25, 0.0858], ["Sr", "2e", 0.2795, 0.25, 0.8094], ["La", "2e", 0.719, 0.25, 0.6463], ["Se", "2e", 0.0147, 0.25, 0.3309], ["Se", "2e", 0.549, 0.25, 0.3485], ["Se", "2e", 0.7191, 0.25, 0.9531]], "relaxed_in": "r²SCAN+rVV10", "starting_structure": "a calculated one from the Open Quantum Materials Database"}, "ground_state": {"method": "r²SCAN+rVV10", "program": "dft", "energy_above_hull_meV_per_atom": 38, "magnetic_order": "none"}, "notes_on_the_results": {"notes": ["HSE06 puts the conduction bottom at zone-boundary point k = (0, 0, 0.5), so the electrons' masses may differ from these.", "With spin–orbit coupling the conduction bottom is at the zone-boundary point k = (0, 0, 0.5), so the electrons' masses may differ from these."]}, "run_times": {"this_property": ["r²SCAN+rVV10 single point with band energies, 6 runs (12 atoms, 30 k-points): from 10 s (bands at 48 k-points) to 37 s (bands at 255 k-points) on 16 vCPUs (AMD EPYC), summing to 2.5 min.", "BoltzTraP2, band interpolation and Boltzmann transport (12 atoms, 4 bands, 635 irreducible k-points): 24 s on 4 vCPUs (AMD EPYC).", "Together these used 41 vCPU-minutes."]}}